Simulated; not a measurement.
{"step": "Al(C2H5)* + H* → Al* + C2H6*", "face": "CoAl(110)", "about": "Part of a network of reactions for the thermal atomic layer deposition of CoAl on itself. The slab was cut from the crystal at rev-vdW-DF2's lattice (a = 2.839 Å), and is 6.2 Å thick, with its lowest 50% of atoms held and Al and Co outermost. It's the face that NiAl and RhAl have lowest in rev-vdW-DF2, and its surface energy is 5% above that of CoAl's own lowest, (210), at the middle of the film's range of chemical potentials. In rev-vdW-DF2's tests of this slab with Cl, CO and an adatom, a finer k-mesh than the energies' moved an energy of adsorption by up to 0.02 eV (0.8%), a wider cell (where the site was the same) by 0.006 eV (0.3%), and more held layers by 0.04 eV (1.9%), where the percentages are of those energies' mean size. The clean slab has no moment in rev-vdW-DF2, but r²SCAN+rVV10 has a magnetic state that is 41 meV an atom lower, which isn't used.", "method": "Plane-wave PAW DFT in our DFT code. rev-vdW-DF2 made the structures and vibrations, from starts that learned potentials proposed, and r²SCAN+rVV10, optB88-vdW and RPBE are single points on those structures. optB88-vdW is close kin to rev-vdW-DF2, so their agreement shows little, and RPBE has no dispersion, so it binds large fragments too weakly. A star marks what is adsorbed. Each fragment is alone in its cell on a clean face, where a film that grows is crowded and rough. Energies are electronic, with no zero-point energy unless they say so. The slab is Al32Co32, with its lowest 32 atoms held, in a cell of 0.91 nm² by 25 Å, with a dipole correction. Its k-mesh is 2×2 shifted for structures and 3×3 shifted for energies, which are extrapolated from a Gaussian smearing of 0.2 eV. Each energy had a search for lower electronic states. rev-vdW-DF2's also tested for a magnet, and the other methods have spin only where it found one. Wavenumbers are with the slab held still, so by the reduced mass the stretch of a bond to one of its atoms is too low, by up to about half where that atom is much the lighter. Reactants and products are each at their lowest found, and apart, from runs that aren't among those timed here. Atoms count as bonded within 1.22 times the sum of their covalent radii plus 0.1 Å, and hollows of different stacking aren't told apart.", "search": "The learned potential PET-MAD began 18 scans and 40 guesses with the bonds half made, and refined the lowest, which it also tried at 24 other places. Another learned potential climbed from 32 copies of the lowest tops. DFT tried 2 of the lowest paths, and a lower one may exist. Moves between sites and conformers are taken to be faster than the step. One calculator jumped between all these structures, which is the likely cause of any warning on its trajectory's energy.", "known_errors": ["Against 15 barriers of small molecules on Ru, Rh, Ir and NiAl, derived from measurements (three are those of functionals that match molecular beams, one of them RPBE), the mean absolute error was 0.41 eV (46% of the mean size) in rev-vdW-DF2, 0.50 (55%) in r²SCAN+rVV10, 0.35 (39%) in optB88-vdW and 0.16 (18%) in RPBE. On average rev-vdW-DF2 put the 7 from the gas 0.56 eV (77%) too low, the 5 splittings on the surface 0.29 eV (31%) too low and the 3 recombinations 0.28 eV (22%) too high. In rev-vdW-DF2, 29 differences between them of over 0.2 eV (0.87 on average) were 58% off, and 86% had the right sign. So rev-vdW-DF2 missed our pass mark (0.2 eV and 25%, with differences under 50% off and 85% right in sign). RPBE met it. Trends between faces are barely tested. No measured case had a halogen, a precursor or a large ligand, or was on Mo or a silicide.", "In all 26 whole reactions that were checked against tabulated enthalpies (of metal halides, carbonyls and RuO₄), all four methods put the way from the gaseous precursor to the film too far uphill, by a mean 1.6 to 1.9 eV a molecule (47% to 57% of the mean size). Their spread doesn't show this error, and how it's shared among the steps is unknown.", "A random 162 steps were searched again on PET-MAD alone, about three times as hard and from another seed. In rev-vdW-DF2 its top was over 0.1 eV lower (about 14% of a typical barrier) in 24, and that much higher in 11. Only 10 of the lower ones were converged saddles that lead to the products, and those were at most 0.5 eV lower.", "As a test of the program alone, VASP made r²SCAN+rVV10 single points on the same structures for 1099 steps of smaller fragments without spin. Its barriers differed from our DFT code's by a mean 0.004 eV (0.6% of their mean size), and by at most 0.03."], "outcome": "The top is a saddle that was converged on DFT's forces, with a negative curvature along its mode. DFT relaxations from its two sides gave the structures before and after it. Those could stop at 0.05 eV/Å, so either may be a shelf and no true minimum.", "top_above_the_reactants_eV": {"rev-vdW-DF2": 1.88, "r²SCAN+rVV10": 1.95, "optB88-vdW": 1.92, "RPBE": 2.03, "range": "0.15 eV, 8% of their mean size (0.07 eV without RPBE)"}, "reaction_energy_eV": {"rev-vdW-DF2": 0.86, "r²SCAN+rVV10": 1.03, "optB88-vdW": 0.8, "RPBE": 0.89, "range": "0.23 eV, 26% of their mean size (0.23 eV without RPBE)", "signs": "agree"}, "rates": {"about": "By transition-state theory, at kT/h over the highest in free energy of the top and the two sides, with no tunnelling, diffusion or count of equivalent paths. Where two fragments meet, a constant is per site, and is to be multiplied by both coverages. The adsorbate's atoms vibrate harmonically on a rigid slab, with imaginary modes and those under 50 cm⁻¹ raised to that, which understates the entropy of what is loosely bound.", "°C": [200, 300, 400], "forward": {"rev-vdW-DF2_zero_point_change_to_the_top_eV": -0.02, "rev-vdW-DF2_prefactor_over_the_top_at_300_°C_per_s": "4.1e+12", "log10_rate_constant_per_s": {"rev-vdW-DF2": [-7.2, -3.7, -1.3], "r²SCAN+rVV10": [-8.0, -4.4, -1.8], "optB88-vdW": [-7.6, -4.0, -1.5], "RPBE": [-8.8, -5.0, -2.3], "range": [1.6, 1.3, 1.0], "range_without_RPBE": [0.8, 0.7, 0.5]}}, "backward": {"rev-vdW-DF2_zero_point_change_to_the_top_eV": -0.15, "rev-vdW-DF2_prefactor_over_the_top_at_300_°C_per_s": "3.1e+11", "log10_rate_constant_per_s": {"rev-vdW-DF2": [2.2, 3.8, 5.0], "r²SCAN+rVV10": [3.2, 4.7, 5.7], "optB88-vdW": [1.2, 3.0, 4.3], "RPBE": [1.0, 2.8, 4.1], "range": [2.2, 1.9, 1.6], "range_without_RPBE": [2.0, 1.7, 1.4]}}}, "in_rev-vdW-DF2": {"apart": {"Al(C2H5)*": "Al to 2 Al and 2 Co", "H*": "H to 2 Co", "Al*": "Al to 2 Al and 2 Co", "C2H6*": "no bond to the slab"}, "along_the_path": {"before": {"eV_against_the_top_on_the_structures_mesh": -1.76, "parting_Al1–C2_Å": 1.97, "forming_C2–H9_Å": 3.03, "bonded": "Al to 2 Al and 2 Co; H to 1 Co"}, "top": {"eV_against_the_top_on_the_structures_mesh": 0.0, "parting_Al1–C2_Å": 2.18, "forming_C2–H9_Å": 1.46, "bonded": "Al to 2 Al and 2 Co"}, "after": {"eV_against_the_top_on_the_structures_mesh": -1.03, "parting_Al1–C2_Å": 5.0, "forming_C2–H9_Å": 1.11, "bonded": "Al to 2 Al and 2 Co"}}, "at_the_top": {"bonds_to_the_slab_Å": {"Al1–Co(s)": [2.25, 2.38], "Al1–Al(s)": [2.75, 2.75]}, "own_bonds_Å": {"Al1–C2": 2.18, "C2–H3": 1.1, "C2–H4": 1.11, "C2–C5": 1.53, "C5–H6": 1.1, "C5–H7": 1.1, "C5–H8": 1.1, "Al1–H9": 1.74}, "bader_charge_e": 0.78, "bader_charges_e": {"Al1": 1.23, "C2": -0.43, "H3": 0.02, "H4": 0.01, "C5": 0.04, "H6": 0.01, "H7": 0.01, "H8": 0.01, "H9": -0.11}, "work_function_eV": {"clean": 5.0, "with_it": 3.99}, "d_band_centre_of_the_bonded_atoms_when_clean_eV": -0.72, "largest_move_of_a_slab_atom_Å": 0.12, "wavenumbers_cm-1": "1258i 17 69 79 160 165 187 243 328 404 437 834 914 949 962 1121 1214 1356 1362 1425 1438 1585 2883 2924 2957 2995 3009", "structure_Å": "Al1 0.00 0.00 1.70; C2 -0.87 -1.23 3.27; H3 -1.48 -0.41 3.67; H4 0.11 -1.25 3.78; C5 -1.57 -2.58 3.48; H6 -2.53 -2.61 2.94; H7 -0.96 -3.40 3.09; H8 -1.76 -2.76 4.55; H9 -0.99 -1.43 1.83; Al(s) 1.64 -1.28 -0.09; Al(s) -1.76 1.12 -0.09; Co(s) -0.89 -1.26 -0.12; Co(s) 0.76 1.08 -0.12"}}, "run_times": ["a search for a fragment's poses with the learned potential PET-MAD (72 atoms): 450 s on 16 vCPUs (AMD EPYC).", "a search for a step's saddles with the learned potential PET-MAD (73 atoms): 1,199 s on 16 vCPUs (AMD EPYC).", "rev-vdW-DF2 search for a saddle and its ends in our DFT code, with the learned potential PET-MAD choosing the steps, 2 runs (73 atoms): 559 to 568 s each on 16 vCPUs (AMD EPYC).", "rev-vdW-DF2 relaxation of a slab in our DFT code (64 atoms): 17 s on 16 vCPUs (AMD EPYC).", "rev-vdW-DF2 single point on a slab in our DFT code, with a search for lower electronic states, 3 runs (64 to 73 atoms): 11 to 360 s each on 16 vCPUs (AMD EPYC).", "r²SCAN+rVV10 single point on a slab in our DFT code, with a search for lower electronic states, 2 runs (64 to 73 atoms): 66 to 150 s each on 16 vCPUs (AMD EPYC).", "optB88-vdW single point on a slab in our DFT code, with a search for lower electronic states, 2 runs (64 to 73 atoms): 23 to 35 s each on 16 vCPUs (AMD EPYC).", "RPBE single point on a slab in our DFT code, with a search for lower electronic states, 2 runs (64 to 73 atoms): 18 to 41 s each on 16 vCPUs (AMD EPYC).", "searches for saddles and their ends with a learned potential, and not DFT (73 atoms): 25 s on one shared H100.", "rev-vdW-DF2 force constants of an adsorbate by finite differences in our DFT code, 2 runs (73 atoms): 210 to 433 s each on 16 vCPUs (AMD EPYC)."]}